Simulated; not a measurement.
{"film": "amorphous Ga₂O₃", "defect": "one H in an oxygen vacancy", "series": "Single H atoms in oxygen vacancies in amorphous Ga₂O₃, from site to site", "method": "Plane-wave PAW DFT in our DFT code, at the one k-point (¼, ¼, ¼) and at the film's own fixed lattice. r²SCAN found the structures, with the middle of a smooth cutoff at 330 eV in the searches and then at 540 eV. HSE06, DD-PBE0 and HISS are single points at those structures, at 510 eV. DD-PBE0 has 1/ε∞ = 0.307 of exact exchange, by the film's calculated ε∞, and HISS is a double range-separated hybrid. An even number of electrons was relaxed without spin, and then tested for a lower magnetic state in r²SCAN, but in the hybrids only at saddles with a narrow gap. \"HSE06, relaxed\" is no single point, but has each structure converged again in HSE06. At each charge DFT relaxed starting structures about the site, and for a full shell that stayed there a learned potential proposed more. The lowest form at the site was taken, which needn't be the lowest in the cell. Where hops were searched, it then settled, step by step, into any lower minimum that it reaches with its electrons kept, either over less than 0.2 eV or, if that minimum is no hop away, by a way no higher than its lowest hop. Values are for the settled form unless they say otherwise. Only forms with the H on metal were searched, and a hydroxyl beside trapped electrons may lie lower. Further electrons count as the defect's if a metal within 4.2 Å of the H has a good share of them, so their trap may be a new bond beside it. Some starts at −1 moved metals or an O by 1 to 3 Å to make room for one, and how fast such a form arises is unknown. The learned potential followed up only the first round of those starts, and only where that gave a new or lower form. A formation energy has the Fermi level at the conduction edge, counts O from ½O₂ and H from ½H₂ at rest, and has Kumagai and Oba's correction for a charge's images. A level (q/q′) is the Fermi level at which those charges tie. Levels are counted from the same method's conduction edge in the perfect cell, with its atoms at rest, so a negative one is in the gap and a positive one in the band. That edge is at Γ, from a 2×2×2 mesh. Electrons that spread over more than a quarter of the atoms are the band's, and give no value. Atoms' shares and charges, lengths and harmonic wavenumbers are r²SCAN's. A free energy adds the ideal gas and three modes for each atom that comes or goes, and no other change in the film's vibrations or edges. To see whether the glass itself had relaxed, each full shell's form was undone, with any missing O put back in the best of up to 25 holes. A form one hop away wasn't, and may include such a gain. It's the end of one of the lowest few hops, and others may end lower. In, Ga and Zn count as bonded to O within 2.65, 2.35 and 2.5 Å, and to H within 2.45, 2.2 and 2.25. A bond to O is broken or made if it passes that by 0.15 Å on both sides. Coordinates are in Å from the O, the vacant site, the H or the middle of two H.", "film's_making": "The film is modelled by 8 cubic, periodic and stoichiometric cells of 180 atoms, with no surface and no hydrogen of their own. A learned potential cooled each from a melt, at 10 K/ps from 1,900 to 700 K, at no pressure. r²SCAN relaxed the cells to zero pressure, though a cube keeps a shear stress of about 1 GPa, and aged them: it put a vacancy (neutral, and +2) or a proton at each O, or a hydride beside each metal atom, relaxed, undid that and relaxed again, and kept any form that was over 0.04 eV lower with no O–O or metal–metal bond. A wider search can still find lower ones. A sputtered or ALD film isn't made so, and its structure may differ.", "known_errors": "At 34 sites r²SCAN's search was repeated with twice the effort and another seed. Of their 60 forms, 49 kept their energy within 0.05 eV. Seven came out lower, by up to 0.4 eV (about 30% of r²SCAN's gap), and four higher, by up to 0.75. Forms in five compositions were relaxed again in cells eight times as large, in r²SCAN at the lower cutoff and with no new search. Some bare vacancies then gave their electrons to the band, and fell by 0.4 to 1.5 eV (30% of r²SCAN's gap or more), so the small cell can hold forms that a film wouldn't. They were all three neutral ones whose filled level lay within 0.3 eV of the conduction edge, three of 13 from there to 0.7, and seven of nine at +1 within 0.6, but none of 13 deeper forms. With electrons kept at the defect, 39 levels moved by 0.05 eV (root mean square; 4% of that gap), and 81 formation energies by 0.06, but 20 others, in which more than five atoms move over 0.5 Å, by 0.18 (15%). At the same structures, 16 r²SCAN levels differed in VASP by 0.04 eV, and 40 formation energies by 0.07 (root mean squares; 3 and 5% of the gap). From each method's conduction edge, 29 levels lay on average 0.57 eV higher in r²SCAN than in the RPA with G₀W₀'s edge, and 0.40 higher in HSE06 (19 and 14% of G₀W₀'s gap). DD-PBE0's and HISS's differed from the RPA's by 2 and 5% of it (root mean squares), though their gaps are 17% wider. Those tests were made before starts that rearrange the film were added at −1. With about twice the starts, that form's energy then stayed within 0.05 eV at 11 of 16 sites, fell at two, by up to 0.7 eV (about half of r²SCAN's gap), and rose at three, by up to 0.5. In cells eight times as large, 20 forms with two electrons trapped beside one H were relaxed again too. Five of the nine whose filled level lay over r²SCAN's conduction edge or within 0.3 eV of it gave them to the band, but none of 11 deeper ones. With their electrons kept, their levels moved by 0.05 eV (root mean square; 3% of r²SCAN's gap). ", "lab_check": "We found no measured thermodynamic level or formation energy of this defect in an amorphous film, so those and their trends with composition are unchecked. In crystalline ZnO, r²SCAN makes H on an O site a shallow donor, as is observed. Five of hydrogen's harmonic wavenumbers in crystalline ZnO and In₂O₃ were 5.3% from measured ones in r²SCAN (root mean square, with the stretches' anharmonicity taken out), which just misses our bar of 5%. This defect's two were 8% low and 5% high. HSE06's gap of amorphous InGaZnO₄ is 21% under measured ones, and DD-PBE0's and HISS's are 8 to 9% over.", "cell": {"atoms": "Ga72 O108", "side_Å": 12.82, "film's_density_g/cm³": 5.26}, "site": "cell 4, site 179 (Ga3), an O that was chosen at random, apart from its cell's others", "that_O_in_the_perfect_film": {"its_metals_(and_how_many_O_each_has)": "Ga at 1.84 Å (4 O), Ga at 1.91 Å (4 O), Ga at 1.92 Å (5 O)", "Bader_charge_e": -1.32, "electron's_potential_energy_over_the_mean_at_O_eV": -0.23, "atoms_within_3.5_Å_xyz": "O 0.00 0.00 0.00; Ga -1.61 -0.52 0.71; Ga 1.00 -0.19 -1.62; Ga 1.47 -0.02 1.23; O 2.55 -0.48 -0.59; O -0.93 -2.01 1.65; O 1.13 1.62 -2.08; O 1.98 1.78 1.29; O 0.49 0.02 2.97; O -2.72 -1.42 -0.47; O 0.59 -1.78 -2.52; O 1.92 -1.78 1.76; O -2.40 0.58 2.04; O -1.77 1.38 -2.58"}, "cell's_gap_eV": {"r²SCAN": 2.46, "HSE06": 3.62, "DD-PBE0": 4.93, "HISS": 4.68, "HSE06, relaxed": 3.64}, "calculated_static_permittivity_in_the_correction": 11.1, "charges": [{"charge": "+1", "starting_structures": "29", "hydrogen_is": "H on metal", "hydrogen": [{"nearest_O_Å": 2.812, "its_metals": "Ga at 1.54 Å (3 O)", "Bader_charge_e": -0.37}], "from_the_chosen_site_Å": 0.57, "film's_change": {"furthest_move": "O by 1.06 Å", "move_over_0.5_Å": "2 O and 5 Ga", "bonds_broken": "3 Ga–O", "bonds_made": "4 Ga–O"}, "atoms_within_3.5_Å_xyz": "H 0.00 0.00 0.00; Ga -1.18 -0.81 0.57; O 1.57 1.05 -2.08; Ga 2.36 -0.45 1.50; O -0.55 -2.36 1.49; O -2.11 0.17 1.97; O -2.20 -1.79 -0.64; O 2.26 1.49 1.13; Ga 2.12 -0.73 -1.93; O 2.86 -0.99 -0.25; O -1.28 2.79 0.27; O 0.99 -0.39 2.91; O -1.44 0.98 -2.65; O -2.99 1.03 -0.33; Ga -1.97 2.31 -1.46; Ga -2.53 1.94 1.38", "H's_wavenumbers_cm⁻¹": [1995, 616, 608], "formation_energy_eV": {"r²SCAN": 3.57, "HSE06": 3.7, "DD-PBE0": 4.29, "HISS": 4.4}, "of_which_the_images'_correction_in_r²SCAN_eV": 0.09, "to_add_for_a_free_energy_eV": {"note": "Those two gases can't be in equilibrium together. In H₂, water sets a far lower potential for O, which wasn't calculated."}}, {"charge": "0", "starting_structures": "12, of which 2 gave electrons to the conduction band", "hydrogen_is": "H on metal", "hydrogen": [{"nearest_O_Å": 2.669, "its_metals": "Ga at 1.54 Å (3 O)", "Bader_charge_e": -0.37}], "trapped_electrons": {"of_the_highest_filled_level": "Ga with 3 O has 30% (and gains 0.52 e), Ga with 5 O has 9% (and gains 0.15 e)", "closest_of_those_metals": "Ga–Ga at 3.23 Å, against 3.66 in the perfect film"}, "from_the_chosen_site_Å": 0.72, "film's_change": {"furthest_move": "O by 2.50 Å", "move_over_0.5_Å": "5 O and 5 Ga", "bonds_broken": "5 Ga–O", "bonds_made": "5 Ga–O"}, "trapped_electrons'_Kohn–Sham_level_eV": {"r²SCAN": -0.94, "HSE06": -1.56, "DD-PBE0": -2.68, "HISS": -2.18, "HSE06, relaxed": -1.59}}, {"charge": "−1", "starting_structures": "112, of which 6 gave electrons to the conduction band, 11 trapped their charge elsewhere in the film, 2 went to another place or bonding and 13 were passed over, as undoing such a form left the glass itself lower", "hydrogen_is": "H on metal", "hydrogen": [{"nearest_O_Å": 2.596, "its_metals": "Ga at 1.57 Å (3 O)", "Bader_charge_e": -0.41}], "trapped_electrons": {"of_the_highest_filled_level": "Ga with 3 O has 21% (and gains 0.72 e), Ga with 3 O has 15% (and gains 0.49 e)", "closest_of_those_metals": "Ga–Ga at 2.64 Å, against 3.21 in the perfect film"}, "from_the_chosen_site_Å": 0.76, "film's_change": {"furthest_move": "O by 2.69 Å", "move_over_0.5_Å": "4 O and 4 Ga", "bonds_broken": "5 Ga–O", "bonds_made": "4 Ga–O"}, "atoms_within_3.5_Å_xyz": "H 0.00 0.00 0.00; Ga -1.21 -0.88 0.47; Ga 1.89 -0.54 1.01; O 2.06 -1.47 -0.60; O -2.06 0.09 1.87; O -0.37 -2.43 1.32; O 0.87 -0.41 2.65; O 1.73 0.96 -2.20; O -1.20 2.73 0.12; O -2.18 -1.95 -0.68; O -2.87 0.95 -0.48; O 2.82 1.00 0.70; O -1.23 0.83 -2.74; Ga 1.98 -0.90 -2.34; Ga -1.85 2.21 -1.62; Ga -2.45 1.87 1.23", "H's_wavenumbers_cm⁻¹": [1872, 743, 653], "trapped_electrons'_Kohn–Sham_level_eV": {"r²SCAN": -1.61, "HSE06": -2.41, "DD-PBE0": -3.58, "HISS": -3.15, "HSE06, relaxed": -2.43}, "of_which_the_images'_correction_in_r²SCAN_eV": 0.1, "to_add_for_a_free_energy_eV": {"note": "Those two gases can't be in equilibrium together. In H₂, water sets a far lower potential for O, which wasn't calculated."}}], "level_(+1/−1)_from_the_conduction_edge_eV": {"r²SCAN": 0.29, "HSE06": 0.02, "DD-PBE0": -0.51, "HISS": -0.4, "HSE06, relaxed": 0.0}, "formation_energy_of_this_site's_vacancy_with_no_H,_before_any_settling_elsewhere,_by_charge_eV": {"+2": {"r²SCAN": 5.34, "HSE06": 5.69, "DD-PBE0": 6.86, "HISS": 6.89, "HSE06, relaxed": 5.73}, "0": {"r²SCAN": 3.5, "HSE06": 3.3, "DD-PBE0": 3.34, "HISS": 3.5, "HSE06, relaxed": 3.29}}, "energy_of_filling_it_from_H₂,_for_each_H,_with_electrons_at_the_conduction_edge_eV": {"from charge 0 to +1": {"r²SCAN": 0.06, "HSE06": 0.4, "DD-PBE0": 0.95, "HISS": 0.89, "HSE06, relaxed": 0.43}, "from charge +2 to +1": {"r²SCAN": -1.77, "HSE06": -2.0, "DD-PBE0": -2.57, "HISS": -2.49, "HSE06, relaxed": -2.02}}, "notes": ["At charge +1, the film doesn't go back once the defect is undone, but in r²SCAN stays 0.10 eV over where it began."], "note_on_the_runs": "A run of rough relaxations has up to four, with the time of all and the steps of the longest.", "run_times": ["rough r²SCAN relaxations of a search, in our DFT code, 30 runs (180 atoms): 72 to 691 s each on 8 vCPUs (AMD EPYC).", "relaxations with a learned potential, and not DFT, 3 runs (180 atoms): 7 to 11 s each on one shared H100.", "rough r²SCAN relaxations of a search, in our DFT code, 65 runs (180 atoms): 89 to 4,172 s each on 4 vCPUs (AMD EPYC, AMD EPYC 9755, Intel Xeon).", "r²SCAN relaxation and single point, in our DFT code, 5 runs (180 atoms): 248 to 732 s each on 8 vCPUs (AMD EPYC, AMD EPYC 9755).", "single points in HSE06, DD-PBE0, HISS, with the search for lower states, in our DFT code, 3 runs (180 atoms): 43 to 58 s each on one H200.", "HSE06 relaxation and single point, in our DFT code, 3 runs (180 atoms): 18 to 28 s each on one H200.", "r²SCAN force constants by finite differences, in our DFT code, 3 runs (180 atoms): 285 to 324 s each on 8 vCPUs (AMD EPYC, AMD EPYC 9755).", "single points in HSE06, DD-PBE0, HISS, with the search for lower states, in our DFT code, 2 runs (180 atoms): 37 to 138 s each on one H100.", "HSE06 relaxation and single point, in our DFT code, 2 runs (180 atoms): 32 to 55 s each on one H100.", "the molecule O₂ in each method, in our DFT code (2 atoms): 46 s on one H200.", "the molecule H₂ in each method, in our DFT code (2 atoms): 47 s on one H200.", "rough r²SCAN relaxations of a search, in our DFT code (180 atoms): 8 s on one H200.", "r²SCAN relaxation and single point, in our DFT code (180 atoms): 11 s on one H200.", "single points in r²SCAN, HSE06, DD-PBE0, HISS, with the search for lower states, in our DFT code (180 atoms): 122 s on one H200.", "single points in HSE06, with the search for lower states, in our DFT code (180 atoms): 39 s on one H200."]}